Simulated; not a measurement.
{"formula": "Na2MgF4", "space_group": "Pbam", "property": "orbital make-up of the electronic states", "method": {"name": "r²SCAN, with Löwdin's projections of the states", "program": "our DFT code", "known_error": "In our tests on 61 crystals, our DFT code and VASP agreed within 0.05 eV on a centre and 1 point on a share nine times in ten, but another choice of orbitals often changes a share by 10 to 60% of itself, and typically moves a centre by 0.1 eV, or by 0.3 for an early metal's d and 0.7 for a metal's p."}, "notes": ["Our DFT code projects the states on free atoms' orbitals, made orthogonal by Löwdin's method, and our own script averages over energy, so counts and shares are approximate.", "A shell's centre is the mean energy of the middle 80% of its filled states, over all its element's atoms, and its marks are the means around their 10% and 90% points. Its count includes its share of the bonds, so a formally empty shell has one too.", "What a shell has below the lowest energy that is counted, as in the 2s bands of N, O and F, is left out, so its count can be short.", "Energies are from the valence-band top, and states are counted down to −12 eV. A shell may have gaps between its marks, so its centre is a mean and needn't be a level. Weight in a distant band can pull a mark far out, and the centre too.", "The shares of the highest filled and the lowest empty state are means over any states that are degenerate with them. Those within 0.3 eV can differ, since a flatter band nearby can outweigh that state.", "The remaining notes are on the crystal's structure and ground state.", "The gap of a halide in r²SCAN is typically 25 to 35% too narrow, by our tests."], "caution": "Some of these results are doubtful; see the notes after them.", "values": {"filled_shells": {"F 2p": {"electrons_per_atom": 5.8, "centre_eV": -1.03, "lower_mark_eV": -2.2, "upper_mark_eV": -0.2}}, "shares_within_0.3_eV_of_the_valence_band_top_percent": {"F 2p": 99, "the rest": 1}, "shares_within_0.3_eV_of_the_conduction_band_bottom_percent": {"F 2p": 1, "the rest": 99}, "shares_of_the_highest_filled_state_percent": {"F 2p": 100}, "shares_of_the_lowest_empty_state_percent": {"the rest": 100}}, "structure": {"cell": {"a": 5.512, "b": 9.563, "c": 3.104}, "sites": [["Na", "4g", 0.0662, 0.3191, 0], ["Mg", "2b", 0, 0, 0.5], ["F", "4g", 0.225, 0.0452, 0], ["F", "4h", 0.1337, 0.8112, 0.5]], "relaxed_in": "r²SCAN", "starting_structure": "a calculated one from the Alexandria database"}, "ground_state": {"method": "r²SCAN", "program": "our DFT code", "energy_above_hull_meV_per_atom": 12, "magnetic_order": "none"}, "notes_on_the_results": {"notes": ["The rest of the states lies in shells that aren't named, such as most elements' outer s, or in no orbital, as between the atoms. At the conduction-band bottom it is so large that the named shells are a poor description. Most metals' empty p shells aren't projected on, so their neighbours' counts and shares take in part of that weight.", "The remaining notes are on the crystal's structure and ground state.", "Learned potentials relaxed some other structures of this formula and put them higher, and DFT didn't calculate them, so one may still be lower."]}, "run_times": {"this_property": ["Our DFT code, r²SCAN single point with density of states (14 atoms, 120 k-points, 1,080-point k-mesh for the density of states): 18 s on 16 vCPUs (Intel Xeon)."]}}